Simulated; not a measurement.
{"formula": "KLiBe2Cl6", "space_group": "R-3", "property": "electric field gradients and quadrupole couplings", "method": {"name": "r²SCAN+rVV10", "program": "dft", "known_error": "In our tests on 74 crystals, 83 quadrupole couplings of various elements lay typically 10% from the measured ones, and within 25% four times in five, though small ones can be far off."}, "notes": ["The gradients are for atoms at rest. Vzz is the tensor's principal value of largest size. A coupling is the size of eQVzz/h, for the isotope's tabulated quadrupole moment Q (Stone, IAEA, INDC(NDS)-0833, 2021).", "The remaining notes are on the crystal's structure and ground state.", "The gap of a halide in r²SCAN+rVV10 is typically 25 to 35% too narrow, by our tests."], "values": {"sites": {"K": {"Vzz_1e21_V_per_m2": -0.52, "asymmetry": 0.0, "isotope": "39K", "quadrupole_coupling_size_MHz": 0.759, "highest_NQR_line_MHz": 0.379}, "Li": {"Vzz_1e21_V_per_m2": 0.0}, "Be": {"Vzz_1e21_V_per_m2": 0.98, "asymmetry": 0.0, "isotope": "9Be", "quadrupole_coupling_size_MHz": 1.26, "highest_NQR_line_MHz": 0.63}, "Cl": {"Vzz_1e21_V_per_m2": 9.1, "asymmetry": 0.52, "Vzz_axis": "at right angles to c (towards a neighbouring Be)", "isotope": "35Cl", "quadrupole_coupling_size_MHz": 18.0, "highest_NQR_line_MHz": 9.39}}}, "structure": {"cell": {"a": 6.404, "c": 20.352}, "sites": [["K", "3a", 0, 0, 0], ["Li", "3b", 0, 0, 0.5], ["Be", "6c", 0, 0, 0.2378], ["Cl", "18f", 0.0142, 0.3896, 0.908]], "relaxed_in": "r²SCAN+rVV10", "starting_structure": "a calculated one from the Alexandria database"}, "ground_state": {"method": "r²SCAN+rVV10", "program": "dft", "energy_above_hull_meV_per_atom": 62, "magnetic_order": "none"}, "notes_on_the_results": {"notes": ["By Löwdin's projections, Cl's p orbital along the axis of Vzz holds 1.71 electrons, and the two across it 1.89 each on average. These counts move charge from anions to cations, so they compare only between sites with like neighbours, and to about 0.03 electron. In our tests an imbalance of under 0.2 electron followed the gradient poorly.", "At Li, Vzz is under 0.005 in size, and is counted as zero."]}, "run_times": {"this_property": ["r²SCAN+rVV10 single point with electric field gradients (10 atoms, 196 k-points): 21 s on 4 vCPUs (Intel Xeon).", "r²SCAN+rVV10 single point (10 atoms, 196 k-points): 25 s on 4 vCPUs (Intel Xeon).", "Together these used 3.1 vCPU-minutes."]}}